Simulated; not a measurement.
{"material": "amorphous Al₆₄Na₂₆Si₁₀ oxide", "nominal_atomic_percent": {"Al": 27.95, "Na": 11.35, "O": 56.33, "Si": 4.37}, "how_its_cells_were_made": "The learned potential PET-MAD-S 1.6 cooled 6 melts of about 99 atoms (starting temperature 3300 to 3900 K) at 73 to 86 K/ps, with its pressure corrected to DFT's, to 45% of their starting temperature, and then to 300 K in a few ps. VASP, in r²SCAN+rVV10 without spin, then relaxed each glass's atoms and volume at 0 K. Springs kept the hot anions from pairing. So fast a quench leaves more disorder than a real glass has, and the composition may really crystallise or unmix.", "cell": "Number 5 of 6. One cell's values scatter about the glass's.", "atoms_in_the_cell": {"Al": 27, "Na": 11, "O": 56, "Si": 5}, "structure": {"method": "A learned potential's quench, last relaxed in r²SCAN+rVV10 by our DFT code.", "cubic_cell_side_angstrom": 10.604, "positions_angstrom": {"Al": [[2.72, 3.48, 6.01], [2.64, 0.12, 1.99], [7.75, 10.04, 8.09], [2.32, 6.56, 5.93], [5.26, 0.78, 2.01], [10.52, 0.55, 1.24], [4.49, 0.03, 9.77], [7.98, 9.4, 2.64], [1.1, 3.74, 8.31], [9.98, 4.65, 2.94], [10.24, 7.05, 4.99], [9.42, 2.04, 9.59], [5.44, 9.25, 5.86], [1.51, 2.85, 2.97], [1.02, 6.81, 8.24], [3.93, 8.2, 8.23], [3.44, 3.07, 9.38], [6.91, 6.63, 5.85], [7.18, 0.78, 5.16], [7.9, 2.79, 7.29], [7.3, 6.1, 1.64], [3.97, 1.63, 4.64], [4.88, 3.87, 1.35], [10.31, 0.54, 7.54], [8.69, 9.08, 5.67], [6.95, 7.22, 9.04], [2.71, 0.11, 6.76]], "Na": [[9.18, 5.52, 7.35], [9.36, 4.78, 10.48], [5.35, 1.43, 7.48], [4.66, 5.83, 3.95], [1.49, 7.13, 2.34], [7.87, 2.53, 2.25], [4.67, 5.34, 7.48], [7.63, 10.5, 0.11], [4.38, 6.56, 0.32], [9.39, 8.17, 0.14], [6.56, 4.43, 9.33]], "O": [[9.49, 9.65, 7.06], [7.31, 2.43, 4.51], [8.11, 10.09, 4.34], [1.88, 9.33, 2.73], [3.72, 1.41, 9.11], [9.03, 3.62, 6.24], [7.92, 8.63, 9.16], [7.7, 7.7, 2.29], [3.39, 1.68, 6.36], [5.45, 0.31, 5.15], [0.71, 4.12, 1.84], [10.4, 1.35, 5.95], [2.35, 7.68, 4.61], [9.57, 1.92, 0.69], [3.2, 5.15, 5.61], [0.19, 2.23, 8.5], [0.35, 5.3, 8.77], [3.18, 9.27, 9.45], [9.07, 0.46, 8.97], [2.24, 6.01, 0.63], [4.87, 3.17, 4.67], [3.87, 0.79, 3.12], [5.46, 7.56, 5.4], [4.05, 9.49, 7.0], [7.06, 6.22, 7.56], [0.95, 3.7, 6.4], [4.08, 10.6, 0.88], [2.73, 7.04, 7.65], [1.29, 1.3, 2.16], [8.53, 4.85, 2.04], [2.89, 3.79, 7.87], [7.46, 6.21, 10.44], [0.74, 8.19, 9.27], [10.43, 3.2, 3.97], [7.63, 1.09, 6.88], [0.03, 6.02, 3.71], [8.56, 7.29, 5.46], [6.07, 10.54, 9.07], [5.18, 7.38, 9.01], [1.15, 10.39, 0.14], [4.6, 4.07, 10.2], [2.43, 2.69, 4.39], [1.4, 10.44, 7.99], [6.69, 5.13, 4.9], [6.67, 10.44, 2.12], [5.66, 5.37, 1.87], [0.57, 6.68, 6.46], [3.11, 3.72, 1.87], [2.1, 10.26, 5.22], [8.27, 3.19, 8.96], [10.56, 8.74, 4.58], [9.39, 9.92, 1.7], [1.86, 3.52, 10.14], [6.32, 3.44, 6.85], [5.72, 2.39, 1.59], [7.04, 9.25, 6.58]], "Si": [[1.55, 9.59, 9.41], [1.56, 9.08, 4.31], [6.34, 3.58, 5.18], [2.02, 4.47, 0.86], [10.35, 2.91, 5.62]]}}, "density": {"method": "The volume that VASP's r²SCAN+rVV10 gave after the learned potential's quench.", "known_error": "It was 4% from the measured density (root mean square) in 45 oxide glasses and dense films.", "g_per_cm3": 2.81}, "thermal_conductivity": {"method": "Calculated by the harmonic theory of Allen and Feldman, in r²SCAN+rVV10 without spin, by our plane-wave PAW DFT code. That relaxed the cell's atoms again at its volume, to 0.003 eV/Å, and found its force constants by perturbation theory, at 500 eV and Γ. They were interpolated to 4×4×4 wavevectors, with the long-ranged forces of the Born charges. A mode's diffusivity sums its couplings to the others by the heat flux, and we gave that sum's delta function a Gaussian's standard deviation of 1.3 meV, which is four spacings of the lower half of the modes. The modes have Bose–Einstein statistics, and the structure is frozen at every temperature. Anharmonicity, the long free paths of sound waves, any electrons' heat and a film's interfaces are left out.", "known_error": "It usually reads low, and it failed its check on films. For about 55 bulk oxide glasses at room temperature, it gave a median 0.8 of the measured value, and 0.65 to 1.1 for eight in ten. About a quarter of those were measured as diffusivities, which we multiplied by our own heat capacities. For 19 oxide and nitride films the median was 0.8 too, but that range was 0.5 to 1.6, and it predicted the changes between one laboratory's films no better than assuming none. In–Zn and In–Ga–Zn oxides read 0.45 to 0.75, and no oxide of Hf or Zr could be checked. Other temperatures are nearly unchecked, and the cold values can be much lower still, as Si₃N₄'s was at 100 K.", "at_300_k_w_per_m_k": 1.13, "along_x_y_and_z_at_300_k_w_per_m_k": [1.16, 1.14, 1.1], "by_temperature_w_per_m_k": {"100 K": 0.501, "150 K": 0.746, "200 K": 0.92, "250 K": 1.04, "300 K": 1.13, "400 K": 1.25, "500 K": 1.31, "600 K": 1.35}}, "dielectric_response": {"method": "Perturbation theory in r²SCAN+rVV10 by our DFT code, on a shifted 2×2×2 mesh, with the ions' part from the harmonic modes at Γ. One soft mode can dominate that part in a cell.", "known_error": "These weren't themselves checked against measurements. In 356 oxide cells both constants were a median 2% above those of a method in VASP, whose static constant erred by about 25% against measured oxides. That one was 1.6 to 1.8 times too high for five of nine films with much La or Zr, and only 0.4 to 0.6 of the four highest measured constants, those of Nb₂O₅, SrTa₂O₆, LaLuO₃ and a bismuth borate.", "electronic_dielectric_constant": 2.56, "static_dielectric_constant": 8.34, "mean_born_charges_e": {"Al": 2.63, "Na": 1.06, "O": -1.75, "Si": 3.05}}, "run_times": ["r²SCAN+rVV10 relaxation, perturbation theory with a field and Allen–Feldman sums in our DFT code (99 atoms): 487 s on 16 vCPUs (AMD EPYC)."]}